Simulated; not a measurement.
{"formula": "Zn3WN4", "space_group": "I-42m", "property": "Seebeck coefficient against doping and temperature", "of": {"carriers": "holes"}, "method": {"name": "Boltzmann equation at a constant relaxation time, on r²SCAN's bands with spin–orbit coupling", "program": "The DFT code and BoltzTraP2 26.3.1", "known_error": "In our only tests with gaps over 1 eV in r²SCAN, on three oxides and TiCoSb, whose gaps reach 2.2 eV, it fell short of all 14 measured coefficients, typically by a third."}, "notes": ["BoltzTraP2 interpolated the bands from 214 k-points that symmetry leaves distinct, and misses further points near the edges by about 1 meV.", "Each mass is that of one parabolic band with as many holes and the same conductivity or Seebeck coefficient.", "The values without an axis are for grains of all orientations side by side.", "While one sign of carrier conducts, the coefficient depends on how the relaxation time changes with energy, and not on its length. The second set of values has scattering in proportion to the density of states, which in doped crystals missed measurements by more, nearly always falling short, and sometimes had the wrong sign.", "Doping only moves the Fermi level in the static crystal's bands, which is crude at 10²¹ per cm³. Phonon drag and polarons are left out, and whether the crystal can be so doped or so heated isn't calculated.", "The remaining notes are on the crystal's structure and ground state.", "The gap in r²SCAN is typically 20 to 30% too narrow, by our tests."], "caution": "Some of these results are doubtful; see the notes after them.", "structure": {"cell": {"a": 4.615, "c": 9.114}, "sites": [["Zn", "2a", 0, 0, 0], ["Zn", "4d", 0, 0.5, 0.25], ["W", "2b", 0, 0, 0.5], ["N", "8i", 0.2341, 0.2341, 0.3813]], "relaxed_in": "r²SCAN", "starting_structure": "a calculated one from the Alexandria database"}, "values": {"net_doping_per_cm3": [1e+18, 1e+19, 1e+20, 1e+21], "seebeck_coefficient_microvolt_per_K": {"300 K": [673, 475, 284, 115], "600 K": [767, 568, 371, 183], "900 K": [814, 615, 418, 224]}, "seebeck_coefficient_with_scattering_by_density_of_states_microvolt_per_K": {"300 K": [553, 357, 183, 75], "600 K": [687, 489, 296, 124], "900 K": [749, 550, 354, 166]}, "seebeck_coefficient_by_axis_microvolt_per_K": {"a": {"300 K": [679, 481, 288, 113], "600 K": [762, 564, 366, 175], "900 K": [806, 607, 409, 214]}, "c": {"300 K": [652, 455, 270, 124], "600 K": [781, 583, 387, 205], "900 K": [837, 639, 442, 249]}}, "conductivity_over_relaxation_time_1e18_per_ohm_m_s": {"300 K": [0.022, 0.22, 2.1, 19], "600 K": [0.018, 0.18, 1.8, 17], "900 K": [0.015, 0.15, 1.5, 14]}, "conductivity_over_relaxation_time_by_axis_1e18_per_ohm_m_s": {"a": {"300 K": [0.025, 0.25, 2.4, 23], "600 K": [0.021, 0.21, 2.1, 19], "900 K": [0.017, 0.17, 1.7, 16]}, "c": {"300 K": [0.016, 0.15, 1.4, 12], "600 K": [0.013, 0.13, 1.3, 12], "900 K": [0.012, 0.12, 1.2, 12]}}, "fermi_level_below_the_valence_band_top_eV": {"300 K": [-0.12, -0.06, 0.0, 0.09], "600 K": [-0.32, -0.2, -0.08, 0.06], "900 K": [-0.55, -0.37, -0.19, 0.01]}, "conductivity_mass_in_electron_masses": {"300 K": [1.3, 1.3, 1.3, 1.5], "600 K": [1.5, 1.5, 1.6, 1.7], "900 K": [1.8, 1.8, 1.9, 2.0]}, "seebeck_mass_in_electron_masses": {"300 K": [4.0, 4.0, 4.2, 4.3], "600 K": [4.2, 4.2, 4.2, 4.1], "900 K": [4.0, 4.0, 4.0, 3.9]}, "highest_power_factor_over_relaxation_time_1e10_W_per_m_K2_s": {"300 K": 26, "600 K": 57, "900 K": 72}, "doping_at_that_power_factor_per_cm3": {"300 K": 7e+20, "600 K": 1e+21, "900 K": 1e+21}, "seebeck_coefficient_at_that_power_factor_microvolt_per_K": {"300 K": 143, "600 K": 183, "900 K": 224}, "gap_of_these_bands_eV": 2.46}, "ground_state": {"method": "r²SCAN", "program": "dft", "energy_above_hull_meV_per_atom": 11, "magnetic_order": "none"}, "notes_on_the_results": {"notes": ["The bands have a gap of 2.46 eV, against a gap of 2.48 eV without spin–orbit coupling.", "Within 0.3 eV of their top, the valence bands have maxima at a point near k = (0.42, 0, 0) (4 valleys, in one spin–orbit branch), at the zone-boundary point k = (0.5, 0.5, 0) (one valley, 0.03 eV lower), at a point near k = (0.44, 0, 0) (4 valleys, in one spin–orbit branch, 0.05 eV lower), at the zone-boundary point k = (0, 0, 1) (one valley, 0.10 eV lower) and further off at other points. Here k is in the reciprocal axes of the conventional cell. Valleys with a barrier of under 15 meV between them count as one. Where the coupling parts the spins, a valley that is named for a point may lie beside it.", "The highest power factor is sought among the dopings of 10¹⁷ to 10²¹ per cm³ that give the coefficient the carriers' own sign, and leave the Fermi level within 0.5 eV of the gap. At 600 and 900 K it is still rising at one of those limits.", "The remaining notes are on the crystal's structure and ground state.", "The crystal lies 11 meV per atom above another structure of this formula, one from the Materials Project in space group Pmn2_1."]}, "run_times": {"this_property": ["r²SCAN+SOC single point with band energies, 3 runs (8 atoms, 5×5×5 k-mesh): from 7 s (bands at 45 k-points) to 14 s (bands at 157 k-points) on 16 vCPUs (AMD EPYC), summing to 29 s.", "BoltzTraP2, band interpolation and Boltzmann transport (8 atoms, 14 bands, 214 irreducible k-points): 11 s on 4 vCPUs (AMD EPYC).", "BoltzTraP2, band interpolation and search for valleys (8 atoms, 14 bands, 214 irreducible k-points): 4 s on 4 vCPUs (AMD EPYC).", "Together these used 8.7 vCPU-minutes."]}}